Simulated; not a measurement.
{"formula": "MoTe2", "space_group": "R3m", "property": "quasiparticle band gap", "method": {"name": "G₀W₀ from r²SCAN, without phonons or spin–orbit coupling, but for the values that name the coupling", "program": "dft", "known_error": "In our tests on nine chalcogenides, nitrides and silicides of early transition metals, G₀W₀ from r²SCAN missed the measured gap by 0.15 eV on average, and was usually too wide."}, "notes": ["For the gap with spin–orbit coupling, each band edge is moved as the coupling moves it in r²SCAN.", "The DFT code gives the quasiparticle levels, and our own scripts extrapolate them in plane waves and k-points and interpolate them onto a denser mesh of k-points.", "Coordinates of k are in the reciprocal axes of the conventional cell."], "structure": {"cell": {"a": 3.546, "c": 21.336}, "sites": [["Mo", "3a", 0, 0, 0], ["Te", "3a", 0, 0, 0.2494], ["Te", "3a", 0, 0, 0.4174]], "relaxed_in": "r²SCAN+rVV10", "starting_structure": "a calculated one from the Alexandria database"}, "values": {"band_gap_eV": 1.11, "gap_type": "indirect", "valence_top_at": "zone-boundary point k = (0, 0, 1.5)", "conduction_bottom_at": "near k = (0.2, 0.2, 0)", "least_direct_gap_eV": 1.35, "least_direct_gap_at": "near k = (0.34, 0.33, 0.5)", "numerical_error_eV": 0.07, "quasiparticle_weight_at_valence_top": 0.73, "quasiparticle_weight_at_conduction_bottom": 0.74, "gap_between_the_same_states_in_r²SCAN_eV": 0.93, "gap_between_the_same_states_with_bare_exchange_eV": 5.0, "band_gap_with_spin_orbit_eV": 1.08, "least_direct_gap_with_spin_orbit_eV": 1.22}, "measured": ["Measured on MoTe2 (2H hexagonal, P63/mmc): band gap 0.83 eV.", "Measured on MoTe2 (2H, P63/mmc): band gap 1.0 eV (bulk, indirect).", "Measured on MoTe2 (2H, P63/mmc): band gap 0.88 eV (300 K, infrared measurement at ambient conditions).", "Measured on MoTe2 (P63/mmc): smallest direct gap 1.06 eV (roughly, as the A exciton's energy, at an unstated temperature, by spectroscopic ellipsometry, on exfoliated multilayer flakes)."], "ground_state": {"method": "r²SCAN+rVV10", "program": "dft", "energy_above_hull_meV_per_atom": 0, "band_gap_eV": 0.91, "band_gap_with_spin_orbit_eV": 0.89, "magnetic_order": "none"}, "notes_on_the_results": {"notes": ["G₀W₀ starts from r²SCAN without rVV10, whose gap on this structure is 0.93 eV.", "On 196 k-points, with the screening and the empty bands cut off at 100 eV, G₀W₀'s gap is an unconverged 1.06 eV. Extrapolating the mesh, from 128 and 196 points, changes that by 0.00 eV. Extrapolating the basis, by runs with harder PAW files and cutoffs of up to 400 eV on a coarser mesh, and by a remainder that is fitted to higher cutoffs in small cells, changes it by +0.05 eV. An edge lies between the mesh's points, where the correction is interpolated. The numerical error is about ±0.07 eV, mostly from the basis."]}, "run_times": {"this_property": ["G₀W₀@r²SCAN quasiparticle energies with their ground state, 5 runs (3 atoms): from 8 s (16 k-points, 199 bands, 100 eV screening cutoff) to 37 s (196 k-points, 199 bands, 100 eV screening cutoff) on 4 vCPUs (AMD EPYC), summing to 1.9 min.", "G₀W₀@r²SCAN quasiparticle energies with their ground state (3 atoms, 16 k-points, 1,430 bands, 400 eV screening cutoff): 34 s on 16 vCPUs (AMD EPYC).", "r²SCAN+rVV10 single point with band energies, 2 runs (3 atoms, 338 k-points): 7 s (bands at 42 k-points) and 9 s (bands at 3 k-points) on 4 vCPUs (AMD EPYC).", "r²SCAN single point, 2 runs (3 atoms): 6 s (196 k-points) and 7 s (578 k-points) on 4 vCPUs (AMD EPYC).", "r²SCAN single point with band energies, 3 runs (3 atoms, 196 k-points): from 5 s (bands at 3 k-points) to 7 s (bands at 25 k-points) on 4 vCPUs (AMD EPYC), summing to 19 s.", "r²SCAN+SOC single point with band energies (3 atoms, 196 k-points, with a search for the band edges over many further k-points): 22 s on 4 vCPUs (AMD EPYC).", "Together these used 21 vCPU-minutes."]}}